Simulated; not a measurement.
{"formula": "HoB2", "space_group": "P6/mmm", "property": "Bader charges", "method": {"name": "r²SCAN, with Bader's analysis of the density", "program": "our DFT code", "known_error": "In our tests on ten compounds of lanthanides with 4f in the core, our DFT code's charge on the lanthanide was 0.03 to 0.08 e higher than VASP's, and no other element's differed by more."}, "notes": ["A Bader charge is not an oxidation state: in a salt it's usually smaller, and in an alloy it also counts how the atoms share the space.", "Our own script averages the atoms' charges, and gives any maximum of the density on a bond between two like atoms of a non-metal or metalloid to those atoms.", "Electrons between the atoms, as in an electride, count as an atom's unless the density has a maximum there.", "The remaining notes are on the crystal's structure and ground state.", "Ho is calculated as trivalent, with its 4f electrons held in the core, so their moment and levels are left out. Its PAW file is pslibrary's, regenerated with an added f projector that was set by agreement with VASP."], "values": {"mean_charges_e": {"Ho": 1.55, "B": -0.77}, "mean_basin_volumes_Å3": {"Ho": 13.9, "B": 10.9}}, "structure": {"cell": {"a": 3.278, "c": 3.828}, "sites": [["Ho", "1a", 0, 0, 0], ["B", "2d", "1/3", "2/3", 0.5]], "relaxed_in": "r²SCAN", "starting_structure": "a measured one from the Crystallography Open Database"}, "ground_state": {"method": "r²SCAN", "program": "our DFT code", "energy_above_hull_meV_per_atom": 0, "magnetic_order_without_4f_moments": "none"}, "run_times": {"this_property": ["Our DFT code, r²SCAN single point with Bader charges (3 atoms, 6,800 k-points): 6 s on 4 vCPUs (AMD EPYC)."]}}